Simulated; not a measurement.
{"formula": "BeGeSb2", "space_group": "I-42d", "property": "phonon spectrum", "method": {"name": "harmonic phonons by finite displacements in r²SCAN+rVV10", "program": "The DFT code for the forces and phonopy 4.13 for the interpolation, with our own scripts for the force constants and sums", "known_error": "In our tests of r²SCAN on insulators without moments, the highest optical frequency at Γ, without any longitudinal shift, was typically 1.3% from the measured one (91 crystals) and the entropy at 298 K 1.2% (62), with nine in ten within about 6 and 4%, but one soft polar mode was 30% too low."}, "notes": ["The force constants are from frozen waves at 4 distinct wavevectors, on a superlattice that is at least 11 Å across.", "The band gap in r²SCAN+rVV10 is too small for Born charges, so the LO–TO splitting is left out near Γ, and the top of each band of modes may be too low. So may the highest frequency, and any gap between the bands may be too wide or not be real.", "The sums over the modes are given whether or not the crystal survives to each temperature, and leave out anharmonicity and thermal expansion.", "An instability between the calculated wavevectors could be missed, as could a weak one to a uniform strain.", "The Debye temperature is that of a Debye spectrum with the same mean frequency, and can lie far from the usual one, which rests on the sound waves.", "The dispersion's lines are in the reciprocal axes of the conventional cell, and run from Γ up to the wave that doubles the primitive cell. A point with * is interpolated, which is least sure for the lowest branches, and can make a real mode imaginary. Without the LO–TO splitting, its longitudinal modes may be too low at ζ = 0, and any interpolated point is less sure.", "Wavevectors q are in the reciprocal axes of the conventional cell.", "The values leave out spin–orbit coupling.", "The remaining notes are on the crystal's structure and ground state.", "With spin–orbit coupling a gap in r²SCAN+rVV10 is usually too narrow, so it needn't be nearer the real one than the gap without."], "caution": "Some of these results are doubtful; see the notes after them.", "structure": {"cell": {"a": 5.845, "c": 11.744}, "sites": [["Be", "4a", 0, 0, 0], ["Ge", "4b", 0, 0, 0.5], ["Sb", "8d", 0.22, 0.25, 0.125]], "relaxed_in": "r²SCAN+rVV10", "starting_structure": "a calculated one from the Alexandria database"}, "values": {"has_imaginary_modes": false, "highest_frequency_cm-1": 507, "optical_frequencies_at_gamma_cm-1": [71, 71, 102, 102, 105, 109, 143, 143, 167, 222, 222, 222, 224, 233, 233, 451, 451, 481, 481, 503, 503], "frequencies_at_zone_boundary_cm-1": {"q = (1/2, 1/2, 0)": [54, 54, 55, 55, 70, 70, 100, 100, 132, 132, 161, 161, 224, 224, 231, 231, 232, 232, 465, 465, 473, 473, 507, 507], "q = (0, 0, 1)": [57, 57, 61, 61, 76, 76, 83, 83, 116, 116, 167, 167, 224, 224, 226, 226, 238, 238, 460, 460, 479, 479, 506, 506], "q = (1/2, 0, 1/2)": [63, 69, 78, 80, 81, 86, 108, 110, 113, 125, 141, 142, 214, 219, 226, 229, 232, 237, 456, 463, 471, 476, 487, 492]}, "dispersion_cm-1": {"(ζ, 0, 0)": {"ζ = 0": [0, 0, 0, 71, 71, 102, 102, 105, 109, 143, 143, 167, 222, 222, 222, 224, 233, 233, 451, 451, 481, 481, 503, 503], "ζ = 1/4*": [36, 42, 55, 79, 80, 89, 92, 110, 113, 141, 143, 157, 218, 219, 224, 225, 234, 234, 453, 454, 478, 479, 495, 498], "ζ = 1/2*": [63, 66, 73, 74, 90, 97, 100, 107, 113, 132, 135, 144, 214, 219, 226, 230, 232, 237, 456, 463, 471, 476, 488, 492], "ζ = 3/4*": [64, 69, 69, 74, 76, 85, 86, 92, 118, 119, 153, 157, 220, 222, 226, 228, 236, 238, 459, 464, 473, 477, 497, 499], "ζ = 1": [57, 57, 61, 61, 76, 76, 83, 83, 116, 116, 167, 167, 224, 224, 226, 226, 238, 238, 460, 460, 479, 479, 506, 506]}, "(ζ, ζ, 0)": {"ζ = 0": [0, 0, 0, 71, 71, 102, 102, 105, 109, 143, 143, 167, 222, 222, 222, 224, 233, 233, 451, 451, 481, 481, 503, 503], "ζ = 1/8*": [21, 27, 44, 71, 81, 91, 94, 110, 111, 143, 144, 161, 220, 221, 223, 225, 233, 234, 452, 453, 479, 480, 499, 501], "ζ = 1/4*": [40, 55, 68, 75, 76, 85, 89, 104, 112, 148, 150, 151, 217, 221, 226, 227, 234, 235, 455, 458, 475, 479, 495, 499], "ζ = 3/8*": [54, 59, 64, 67, 69, 75, 84, 112, 117, 140, 157, 159, 219, 224, 229, 230, 233, 234, 460, 465, 471, 477, 501, 504], "ζ = 1/2": [54, 54, 55, 55, 70, 70, 100, 100, 132, 132, 161, 161, 224, 224, 231, 231, 232, 232, 465, 465, 473, 473, 507, 507]}, "(0, 0, ζ)": {"ζ = 0": [0, 0, 0, 71, 71, 102, 102, 105, 109, 143, 143, 167, 222, 222, 222, 224, 233, 233, 451, 451, 481, 481, 503, 503], "ζ = 1/4*": [17, 17, 30, 70, 70, 99, 99, 99, 104, 148, 149, 163, 222, 223, 223, 224, 234, 234, 452, 452, 480, 480, 503, 504], "ζ = 1/2*": [34, 34, 59, 68, 68, 87, 93, 93, 95, 152, 156, 158, 223, 224, 224, 224, 236, 236, 455, 455, 480, 480, 504, 505], "ζ = 3/4*": [49, 49, 64, 64, 78, 79, 87, 87, 94, 136, 163, 165, 224, 224, 225, 225, 237, 237, 459, 459, 479, 479, 505, 505], "ζ = 1": [57, 57, 61, 61, 76, 76, 83, 83, 116, 116, 167, 167, 224, 224, 226, 226, 238, 238, 460, 460, 479, 479, 506, 506]}}, "density_of_states": {"bin_width_cm-1": 40, "percent_of_modes": [1, 19, 16, 13, 0, 25, 0, 0, 0, 0, 0, 17, 8]}, "mean_frequency_cm-1": 225, "mean_frequency_by_element_cm-1": {"Be": 462, "Ge": 183, "Sb": 127}, "debye_temperature_of_the_mean_frequency_K": 431, "widest_gap_cm-1": 213, "branch_groups": [{"branches": 12, "range_cm-1": [0, 167], "kinetic_energy_percent": {"Sb": 83, "Ge": 15}}, {"branches": 6, "range_cm-1": [214, 238], "kinetic_energy_percent": {"Ge": 70, "Sb": 30}}, {"branches": 4, "range_cm-1": [451, 481], "kinetic_energy_percent": {"Be": 96}}, {"branches": 2, "range_cm-1": [487, 507], "kinetic_energy_percent": {"Be": 96}}], "zero_point_energy_meV_per_atom": 41.8, "vibrational_free_energy_meV_per_atom": {"50 K": 41, "100 K": 37, "200 K": 19, "298 K": -9, "600 K": -134, "1000 K": -359}, "vibrational_entropy_J_per_K_mol_atoms": {"50 K": 4.1, "100 K": 11.4, "200 K": 22.9, "298 K": 31.2, "600 K": 47.4, "1000 K": 59.9}, "isochoric_heat_capacity_J_per_K_mol_atoms": {"50 K": 7.4, "100 K": 13.6, "200 K": 19.5, "298 K": 21.9, "600 K": 24.1, "1000 K": 24.6}, "isochoric_specific_heat_at_298_K_J_per_g_K": 0.27, "mean_on_site_force_constant_N_per_m": {"Be": 116, "Ge": 164, "Sb": 156}, "rms_displacement_along_one_axis_at_298_K_Å": {"Be": 0.103, "Ge": 0.093, "Sb": 0.091}, "rms_displacement_along_one_axis_at_0_K_Å": {"Be": 0.069, "Ge": 0.041, "Sb": 0.038}, "rms_displacement_by_axis_at_298_K_Å": {"Be": {"c": 0.102, "perpendicular to c": 0.104}, "Ge": {"c": 0.092, "perpendicular to c": 0.093}, "Sb": {"c": 0.09, "perpendicular to c": 0.091}}}, "ground_state": {"method": "r²SCAN+rVV10", "program": "dft", "energy_above_hull_meV_per_atom": 15, "magnetic_order": "none"}, "notes_on_the_results": {"notes": ["With so small a gap the electrons are smeared by 0.15 eV, as a metal's are, which can put some of them across it.", "The zone's boundary is listed only where a wave doubles the cell. The softest mode there has 73% of its kinetic energy on Sb and 25% on Ge.", "The remaining notes are on the crystal's structure and ground state.", "In r²SCAN+rVV10, a gap as narrow as this crystal's is often half the real one, or less."]}, "run_times": {"this_property": ["r²SCAN+rVV10 single point (8 atoms, 576 k-points): 24 s on 4 vCPUs (AMD EPYC).", "r²SCAN+rVV10 single point, 31 runs: from 22 s (8 atoms, 576 k-points) to 84 s (16 atoms, 288 k-points) on 16 vCPUs, summing to 25 min.", "phonopy, phonon spectrum and thermal properties from given force constants (8 atoms): 1 s on 4 vCPUs (AMD EPYC).", "phonopy, phonon density of states from given force constants (8 atoms): 2 s on 4 vCPUs (AMD EPYC).", "phonopy, phonon dispersion from given force constants (8 atoms): 2 s on 4 vCPUs (AMD EPYC).", "Together these used 6.7 vCPU-hours."]}}